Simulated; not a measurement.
{"formula": "FeO3", "space_group": "C2/m", "property": "a calculation that gave no result", "of": {"calculation": "the spins' linear response", "settings": {"transition": "Néel", "functional": "r2SCAN"}}, "method": {"name": "the spins' linear response, for the crystal as relaxed in r²SCAN+U+rVV10 (U = 2.5 eV on Fe)", "program": "dft"}, "notes": ["The remaining notes are on the crystal's structure and ground state.", "A non-collinear magnetic order, of which none was calculated, may be lower.", "In our tests on oxides, the gap in r²SCAN with a U missed measured ones by 0.5 eV on average, and was about as often too wide as too narrow.", "r²SCAN+U+rVV10 can choose the wrong magnetic order, or give one to a crystal that really has none."], "caution": "The crystal's structure or ground state is in some doubt; see the notes after the results.", "structure": {"cell": {"a": 14.642, "b": 2.746, "c": 5.381, "beta": 84.79}, "sites": [["Fe", "4i", 0.1879, 0, 0.3425], ["O", "4i", -0.0085, 0, 0.1115], ["O", "4i", 0.3232, 0, 0.4191], ["O", "4i", 0.3259, 0, 0.8651]], "relaxed_in": "r²SCAN+U+rVV10 (U = 2.5 eV on Fe)", "starting_structure": "a calculated one from the Alexandria database"}, "ground_state": {"method": "r²SCAN+U+rVV10", "program": "dft", "energy_above_hull_meV_per_atom": 288, "magnetic_order": "antiferromagnetic"}, "notes_on_the_results": {"notes": ["The calculation in r²SCAN gave no ordering temperature. The response leaves out the U with which the crystal was relaxed. The response couldn't be completed, as happens where a moment dies on the finer mesh or the state is unstable, so there are no values.", "The remaining notes are on the crystal's structure and ground state.", "The crystal's relaxation moved far from the starting structure.", "The crystal holds O₂ or O₃ units that are hardly reduced. They gain from oxygen's fitted energy without having reacted, so it looks more stable than it is.", "In its magnetic order, a distortion strains the crystal by up to 0.3%, which is averaged out in the structure that is given."]}, "run_times": {"this_calculation": ["r²SCAN single point (16 atoms, 75 k-points, spin-polarised, light settings): 17 s on 16 vCPUs (AMD EPYC).", "r²SCAN single point with exchange couplings, stopped by an error (16 atoms, 90 k-points, spin-polarised): 3.2 min on 16 vCPUs (AMD EPYC).", "Together these used 56 vCPU-minutes."]}}